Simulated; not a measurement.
{"formula": "PdZr2S4", "space_group": "Cm", "property": "electric field gradients and quadrupole couplings", "method": {"name": "r²SCAN", "program": "dft", "known_error": "In our tests on 74 crystals, 83 quadrupole couplings of various elements lay typically 10% from the measured ones, and within 25% four times in five, though small ones can be far off."}, "notes": ["The gradients are for atoms at rest. Vzz is the tensor's principal value of largest size. A coupling is the size of eQVzz/h, for the isotope's tabulated quadrupole moment Q (Stone, IAEA, INDC(NDS)-0833, 2021). A site's number counts its element's sites in the structure's order."], "caution": "Some of these results are doubtful; see the notes after them.", "structure": {"cell": {"a": 13.867, "b": 3.749, "c": 6.446, "beta": 117.38}, "sites": [["Pd", "2a", 0, 0, 0], ["Zr", "2a", 0.1886, 0, 0.5173], ["Zr", "2a", 0.6691, 0, 0.0126], ["S", "2a", 0.0626, 0, 0.7158], ["S", "2a", 0.2952, 0, 0.2902], ["S", "2a", 0.5651, 0, 0.2605], ["S", "2a", 0.7988, 0, 0.8093]], "relaxed_in": "r²SCAN", "starting_structure": "a guess, made by putting other elements into another crystal's structure, and relaxing or resizing it with learned potentials"}, "values": {"sites": {"Pd": {"Vzz_1e21_V_per_m2": null}, "Zr1": {"Vzz_1e21_V_per_m2": -1.17, "asymmetry": 0.63, "isotope": "91Zr", "quadrupole_coupling_size_MHz": 4.97, "highest_NQR_line_MHz": 1.4}, "Zr2": {"Vzz_1e21_V_per_m2": 1.5, "asymmetry": 0.03, "isotope": "91Zr", "quadrupole_coupling_size_MHz": 6.38, "highest_NQR_line_MHz": 1.91}, "S1": {"Vzz_1e21_V_per_m2": 4.66, "asymmetry": 0.26, "Vzz_axis": "along its bonds to Pd and Zr", "isotope": "33S", "quadrupole_coupling_size_MHz": 7.83, "highest_NQR_line_MHz": 3.96}, "S2": {"Vzz_1e21_V_per_m2": -1.83, "asymmetry": 0.7, "Vzz_axis": "at 16° to its shortest bond (to Zr)", "isotope": "33S", "quadrupole_coupling_size_MHz": 3.06, "highest_NQR_line_MHz": 1.65}, "S3": {"Vzz_1e21_V_per_m2": -3.14, "asymmetry": 0.09, "Vzz_axis": "towards a neighbouring Zr", "isotope": "33S", "quadrupole_coupling_size_MHz": 5.27, "highest_NQR_line_MHz": 2.64}, "S4": {"Vzz_1e21_V_per_m2": 2.57, "asymmetry": 0.34, "Vzz_axis": "at 15° to its shortest bond (to Pd)", "isotope": "33S", "quadrupole_coupling_size_MHz": 4.3, "highest_NQR_line_MHz": 2.19}}}, "ground_state": {"method": "r²SCAN", "program": "dft", "energy_above_hull_meV_per_atom": 15, "magnetic_order": "none"}, "notes_on_the_results": {"notes": ["In 10²¹ V/m², Vzz comes out as −2.1 (asymmetry 0.82) at Pd. That isn't given as a value, since it's what is left of large parts that cancel, on which our codes have disagreed.", "By Löwdin's projections, S1's p orbital along the axis of Vzz holds 1.50 electrons, and the two across it 1.57 each on average; S3's p orbital along the axis of Vzz holds 1.56 electrons, and the two across it 1.52 each on average; S4's p orbital along the axis of Vzz holds 1.56 electrons, and the two across it 1.58 each on average. These counts move charge from anions to cations, so they compare only between sites with like neighbours, and to about 0.03 electron. In our tests an imbalance of under 0.2 electron followed the gradient poorly.", "Where the asymmetry is near 1, Vzz's sign and axis say little.", "The remaining notes are on the crystal's structure and ground state.", "At its size, the gap in r²SCAN is typically 20 to 40% too narrow, by our tests, and can be under half the real one."]}, "run_times": {"this_property": ["r²SCAN single point with electric field gradients (7 atoms, 240 k-points): 16 s on 4 vCPUs (AMD EPYC).", "r²SCAN single point (7 atoms, 240 k-points): 22 s on 4 vCPUs (AMD EPYC).", "Together these used 2.5 vCPU-minutes."]}}